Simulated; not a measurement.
{"formula": "CoRh4Al5", "space_group": "P4/mmm", "property": "plasma frequency and Fermi velocity", "method": {"name": "r²SCAN", "program": "The DFT code and BoltzTraP2 26.3.1", "known_error": "In our tests on 28 metals, its plasma frequencies missed the measured ones by 13% in the median and were mostly too high, most of all in the magnets Fe and FeSn, at 1.7 and 2.6 times the measured."}, "notes": ["BoltzTraP2 interpolated the bands from 1020 irreducible k-points. The sums over the Fermi surface are at 300 K, without spin–orbit coupling. The plasma frequency is Drude's, unscreened. All electrons are taken to have one mean free path λ, which isn't calculated. Correlations that make electrons heavier are left out.", "These are the figures of the magnetic order that is given, and can change much with that order.", "The remaining notes are on the crystal's structure and ground state.", "r²SCAN puts the magnetic metals Cr, Fe and Co too low in energy beside many of their compounds, so one that has been made can seem unstable, most of all where that element is among its competing phases.", "r²SCAN can give a metal moments that are too large, or that the real one lacks, and can choose the wrong order."], "caution": "The crystal's structure or ground state is in some doubt; see the notes after the results.", "values": {"plasma_frequency_eV": 4.18, "rms_fermi_velocity_1e5_m_per_s": 6.37, "resistivity_times_mean_free_path_1e-16_ohm_m2": 20.3, "lowest_plasma_frequency_eV": 3.6, "highest_plasma_frequency_eV": 4.44, "resistivity_times_mean_free_path_along_best_axis_1e-16_ohm_m2": 17.7, "resistivity_times_mean_free_path_along_worst_axis_1e-16_ohm_m2": 28.9, "spin_polarisation_of_current_percent": 10}, "structure": {"cell": {"a": 2.959, "c": 14.687}, "sites": [["Co", "1a", 0, 0, 0], ["Rh", "2g", 0, 0, 0.1951], ["Rh", "2g", 0, 0, 0.3984], ["Al", "1d", 0.5, 0.5, 0.5], ["Al", "2h", 0.5, 0.5, 0.0915], ["Al", "2h", 0.5, 0.5, 0.2956]], "relaxed_in": "r²SCAN", "starting_structure": "a calculated one from the Alexandria database"}, "ground_state": {"method": "r²SCAN", "program": "dft", "energy_above_hull_meV_per_atom": 2, "magnetic_order": "ferromagnetic", "kind_of_order_is_decided_in_this_method": false}, "notes_on_the_results": {"notes": ["The plasma frequency is 4.44 eV in the ab plane and 3.60 along c, with a root mean square of 4.18.", "The resistivity times λ is 17.7 × 10⁻¹⁶ Ω m² in the ab plane and 28.9 along c, with a harmonic mean of 20.3.", "The mean plasma frequency is 3.10 eV for the majority spin and 2.80 eV for the minority spin, which add in squares. In these sums the two spins have 0.12 and 0.09 states per eV and atom, with root-mean-square velocities of 6.27 and 6.49 × 10⁵ m/s. With one relaxation time, the current's spin polarisation is 10%, in favour of the majority spin.", "The remaining notes are on the crystal's structure and ground state.", "The magnetic order is undecided, since the lowest states are too close to rank with confidence."]}, "run_times": {"this_property": ["r²SCAN single point with band energies, 8 runs (10 atoms, 968 k-points, spin-polarised): from 14 s (bands at 77 k-points) to 34 s (bands at 510 k-points) on 16 vCPUs (AMD EPYC), summing to 3.5 min.", "BoltzTraP2, band interpolation and Boltzmann transport, 4 runs (10 atoms, 23 bands): from 20 s (429 irreducible k-points) to 37 s (1,020 irreducible k-points) on 4 vCPUs (AMD EPYC), summing to 1.8 min.", "Together these used 63 vCPU-minutes."]}}